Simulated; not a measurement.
{"material": "amorphous La₄₈Al₂₃Si₁₉Hf₁₀ oxide", "family": "amorphous high-κ oxides", "design": {"base": "La", "second": "Si", "second_percent": 19, "third": "Hf", "third_percent": 10, "fourth": "Al", "fourth_percent": 23, "nitrogen": 0}, "nominal_atomic_percent": {"Al": 8.7, "Hf": 3.78, "La": 18.15, "O": 62.19, "Si": 7.18}, "method": "The learned potential PET-MAD-S 1.6 cooled 6 melts of about 98 atoms (starting temperature 3800 to 4300 K) at 83 to 95 K/ps, with its pressure corrected to DFT's, to 45% of their starting temperature, and then to 300 K in a few ps. r²SCAN+rVV10 then relaxed each glass's atoms and volume at 0 K. Springs kept the hot anions from pairing. So fast a quench leaves more disorder than a real glass has, and the composition may really crystallise or unmix. VASP then calculated the cells in r²SCAN+rVV10 at one k-point, without spin. A cell counts as relaxed if no force is over 0.15 eV/Å. A learned potential proposes how the ions follow a strain or a field, and directions in which it slides are pinned. That can leave one cell's modulus a fifth too high. The moduli are Voigt's averages, an upper bound. Neighbours are counted within 1.32 times the cation's usual distance to its three nearest anions, and their means are over the cations. The mean bond length averages each kind of bond's median. The formation energy is from the elements' crystals and molecules, whose runs had their own cutoff and k-meshes, with no correction. The electrons' responses are plain r²SCAN's. The spectrum is of independent electrons on a finer mesh, with the empty bands raised by HSE06's shift. Tauc's line is fitted where α is 30,000 to 200,000 per cm, and no gap is given where it ends well below the cells' lowest transitions. The index is at 633 nm, from ε∞ in a finite field, with that spectrum's dispersion.", "check_against_measurements": {"summary": "Against measurements on dense films and bulk glasses of oxides and oxynitrides, this method's mean error, and its root-mean-square error in a change, were: density 1% low and 5% (45 cases); Young's modulus 18% low and 21% (29 cases); index 1% high and 3% (34 cases); dielectric constant κ 3% low and 37% (76 cases); Tauc gap 13% low and 23% (31 cases, and 1 with no value). Over amorphous materials of all sorts, they were 1% high and 2% for 50 bond lengths, and 1% high and 13% for 53 coordination numbers. No formation energy or thermal conductivity was compared.", "properties": {"density": {"bar": "met", "least_change_taken_as_resolved": "12%"}, "Young's modulus": {"bar": "missed, with an error in a change of 21% (23% among films), against a bar of 11% and 64% for predicting no change", "least_change_taken_as_resolved": "26%"}, "refractive index": {"bar": "missed, with an error in a change of 4.1% among films, against a bar of 3.5% and 19% for predicting no change", "least_change_taken_as_resolved": "7%"}, "dielectric constant κ": {"bar": "missed, with an error in a change of 37% (45% among films), against a bar of 15% and 90% for predicting no change", "least_change_taken_as_resolved": "57%"}, "Tauc gap": {"bar": "missed, with an error in a change of 23%, against a bar of 9% and 39% for predicting no change", "least_change_taken_as_resolved": "26%"}, "mean bond length": {"bar": "missed, with an error in a change of 2.7% among films, against a bar of 2% and 22% for predicting no change", "least_change_taken_as_resolved": "4%"}, "mean coordination number": {"bar": "missed, with an error in a change of 13% (15% among films), against a bar of 10% and 69% for predicting no change", "least_change_taken_as_resolved": "17%"}}}, "known_limit": "In the comparison with measurements, five of nine films with much La or Zr had a calculated κ of 1.6 to 1.8 times the measured one, though two of LaLuO₃ had a third too little. So a rise in κ that comes from adding either may not be real.", "density_g_per_cm3": {"mean": 5.437, "standard_error": 0.037, "cells": 6}, "youngs_modulus_gpa": {"mean": 95.628, "standard_error": 1.364, "cells": 6}, "refractive_index": {"mean": 1.89, "standard_error": 0.007, "cells": 4}, "static_dielectric_constant": {"mean": 16.427, "standard_error": 0.771, "cells": 4}, "tauc_gap_ev": {"mean": 5.842, "standard_error": 0.071, "cells": 4}, "mean_coordination": {"mean": 5.771, "standard_error": 0.047, "cells": 6}, "mean_bond_length_angstrom": {"mean": 2.224, "standard_error": 0.005, "cells": 6}, "formation_energy_ev_per_atom": {"mean": -3.528, "standard_error": 0.011, "cells": 6}, "reuss_lower_bound_on_youngs_modulus_gpa": 89.096, "neighbours": {"Al": {"O": {"number": 4.235, "median_distance_angstrom": 1.776}}, "Hf": {"O": {"number": 5.957, "median_distance_angstrom": 2.087}}, "La": {"O": {"number": 7.15, "median_distance_angstrom": 2.505}}, "O": {"Al": {"number": 0.589, "median_distance_angstrom": 1.776}, "Hf": {"number": 0.373, "median_distance_angstrom": 2.087}, "La": {"number": 2.084, "median_distance_angstrom": 2.505}, "Si": {"number": 0.46, "median_distance_angstrom": 1.633}}, "Si": {"O": {"number": 4.024, "median_distance_angstrom": 1.633}}}, "spectrum": {"note": "Near and below the gap it includes the defect states that so fast a quench leaves.", "photon_energy_ev": [4.8, 5.3, 5.8, 6.3, 6.8, 7.3, 7.8, 8.3, 8.8], "epsilon_2": [0.0, 0.001, 0.036, 0.289, 1.115, 2.29, 2.98, 3.257, 3.519]}, "notes_on_the_results": {"remarks": ["HSE06's highest filled and lowest empty levels at Γ, which may be a defect's, lie 5.32, 5.33, 5.54, 5.55 eV apart in the cells. It puts the six levels on each side of the gap 1.24 eV further apart, on average, than r²SCAN does.", "Tauc's line is fitted to the cells' mean r²SCAN spectrum of independent electrons, raised by that much, where α is 30,000 to 200,000 cm⁻¹. α first reaches 10,000 cm⁻¹ at 6.00 eV and 100,000 cm⁻¹ at 6.65 eV.", "The cells' own indices are 1.874, 1.893, 1.886, 1.905, and those cells' mean density is 5.412 g/cm³."]}, "run_times": ["melt and quench on the learned potential PET-MAD-S 1.6 (with VASP's single points, to correct its pressure), 6 runs (98 to 100 atoms): 6,360 to 8,904 s each on 4 vCPUs (AMD EPYC).", "r²SCAN+rVV10 relaxation in VASP, 6 runs (98 to 100 atoms): 415 to 1,599 s each on 16 vCPUs (AMD EPYC, Intel Xeon).", "r²SCAN response to a field in VASP, 4 runs (98 to 100 atoms): 982 to 1,841 s each on 16 vCPUs (AMD EPYC, Intel Xeon).", "r²SCAN+rVV10 force constants in VASP, 4 runs (98 to 100 atoms): 721 to 1,273 s each on 16 vCPUs (AMD EPYC, Intel Xeon).", "r²SCAN+rVV10 elastic constants in VASP, 6 runs (98 to 100 atoms): 1,137 to 3,450 s each on 16 vCPUs (AMD EPYC, Intel Xeon).", "HSE06 levels in VASP, 4 runs (98 to 100 atoms): 229 to 399 s each on 16 vCPUs (AMD EPYC, Intel Xeon).", "r²SCAN optical spectrum in VASP, 4 runs (98 to 100 atoms): 582 to 848 s each on 16 vCPUs (AMD EPYC, Intel Xeon)."]}